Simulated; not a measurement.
{"formula": "Rb2NaVF6", "space_group": "R-3m", "property": "magnetocrystalline anisotropy and orbital moments", "method": {"name": "r²SCAN with spin–orbit coupling, in the projected form, by second variation", "program": "dft", "known_error": "Our tests hardly cover such a crystal, and so don't give its error. r²SCAN has no unique form for spins that can tilt. On 60 random magnets with small cells, in the DFT code but with older PAW data and coarser k-meshes, the spin–orbit part in its multicollinear form, which we trust less, differed from the projected form's by a median of 21%, and had the other sign for 6. In the projected form, second variation came within 10% of self-consistent runs for 56 of the 58 of those that had both."}, "notes": ["These values belong to the calculated collinear order, which may well not be the real one, and another order would have others.", "The remaining notes are on the crystal's structure and ground state.", "In our tests on five chlorides and bromides, the gap in r²SCAN with a U was up to 1.5 eV too narrow. We have tested no fluoride, whose gap may be several eV too narrow.", "r²SCAN+U can choose the wrong magnetic order, or give one to a crystal that really has none.", "With a U, an order of the d orbitals can distort a crystal far more than it really does."], "caution": "Some of these results are doubtful; see the notes after them.", "structure": {"cell": {"a": 5.963, "c": 14.672}, "sites": [["Rb", "6c", 0, 0, 0.2492], ["Na", "3a", 0, 0, 0], ["V", "3b", 0, 0, 0.5], ["F", "18h", 0.1539, 0.8461, 0.577]], "relaxed_in": "r²SCAN+U (U = 1 eV on V)", "starting_structure": "a measured one from the Crystallography Open Database"}, "values": {"anisotropy_constant_MJ_per_m3": -0.16, "anisotropy_energy_meV_per_magnetic_atom": -0.15, "easy_plane_at_right_angles_to": "c", "direction_is_clear_of_the_known_error": null, "spin_magnetisation_T": 0.15, "orbital_moments_μB": {"spins along c": {"V": -0.024}, "spins along a": {"V": -0.037}}}, "ground_state": {"method": "r²SCAN+U", "program": "dft", "energy_above_hull_meV_per_atom": 0, "magnetic_order": "ferromagnetic", "kind_of_order_is_decided_in_this_method": false}, "notes_on_the_results": {"notes": ["These values may be far off, even in sign, since it is an insulator whose V has 2 of one spin's d orbitals, and none of the other's, over 80% full.", "Spin–orbit coupling is added to the collinear state by second variation. In r²SCAN the spin moments within atomic spheres are V 1.53 μB. This calculation leaves out the U, so its moments and gap differ from the ground state's. Without spin–orbit coupling, and on a rough k-mesh, the gap is about 1.1 eV.", "The spins come out lying in the plane at right angles to c. Along c they cost 0.154 meV per magnetic atom more, so K = −0.164 MJ/m³. In our tests on insulators semilocal functionals have missed by as much as this K, so which direction is easiest is in some doubt.", "In meV per magnetic atom, the energy along a less that along c is made of −0.153 from spin–orbit coupling in second variation and −0.001 from the dipolar fields between the atoms (without a sample's shape). Half the change in each element's spin–orbit energy is Rb +0.002, Na +0.000, V −0.136, F −0.018. That splits what two elements cause together equally between them, and would add up to the first part if second order were exact.", "Orbital moments are means over a site's atoms, projected on orthogonalised (Löwdin) atomic orbitals, in second variation, and positive where parallel to the atom's spin.", "The anisotropy field 2|K|/M would be 2.66 T, but no field, magnetic hardness or energy product is given as a value where μ₀M is under 0.2 T.", "The dipolar part is summed over the spin density of the run without spin–orbit coupling. It leaves out each atom's field on itself, taking an atom to be all the points that lie nearest to it. With touching spheres as the atoms, it would be −0.005 meV per magnetic atom, in place of −0.001.", "In its projected form, r²SCAN sees the spin density only along the direction that is being tested, so a tilt of the spins away from that direction has no exchange field.", "The finest k-mesh has 512 points, with a smearing of 0.05 eV. The directions are compared by their free energies at that smearing. The PAW data and the cutoff, of 627 eV, are the defaults of the DFT code.", "The anisotropy is for 0 K, and includes the dipolar energy. We haven't tested the orbital moments against measurements. The anisotropy belongs to the distorted crystal, and can be quite different in space group Fm-3m, with which the relaxation began.", "The remaining notes are on the crystal's structure and ground state.", "The crystal's structure is within 0.1 Å of space group Fm-3m.", "The crystal's relaxation began in space group Fm-3m with 10 atoms in the primitive cell, and didn't keep that symmetry.", "The magnetic order is undecided, since the lowest states are too close to rank with confidence.", "The gap depends on the order: in r²SCAN+U and on the same k-points, another state, with opposed spins and no net moment, has a gap that is 0.06 eV wider."]}, "run_times": {"this_property": ["r²SCAN single point (10 atoms, 4×4×4 k-mesh, spin-polarised): 29 s on 4 vCPUs (Intel Xeon).", "NumPy and SciPy, dipolar sum over the spin density: 10 s on 4 vCPUs (Intel Xeon).", "r²SCAN single point with force-theorem magnetic anisotropy, continued from the converged state (10 atoms, 4×4×4 k-mesh, 8×8×8 k-mesh for the non-self-consistent bands, spin-polarised): 68 s on 4 vCPUs (Intel Xeon).", "Together these used 7.1 vCPU-minutes."]}}